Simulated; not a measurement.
{"formula": "Ti3PdPt2", "space_group": "Cmmm", "property": "electric field gradients and quadrupole couplings", "method": {"name": "r²SCAN", "program": "our DFT code", "known_error": "These runs use our DFT code's usual PAW data, as the ground state did."}, "notes": ["The gradients are for atoms at rest. Vzz is the tensor's principal value of largest size. A coupling is the size of eQVzz/h, for the isotope's tabulated quadrupole moment Q (Stone, IAEA, INDC(NDS)-0833, 2021). A site's number counts its element's sites in the structure's order.", "Spin–orbit coupling is left out, which can move the gradients at and beside Pt. In our tests it moved some heavy elements' by next to nothing, and Bi's in Bi₂Se₃ by over half.", "We haven't compared a gradient at Pt with measurement, so the known error doesn't cover it.", "The gradients are those of the magnetic state, whose order, uneven filling of the orbitals or slight distortion can give a site a gradient or an asymmetry that the structure's symmetry forbids. Where it makes a site's atoms differ, the largest is given. An NQR line leaves out the hyperfine field of that order, which would split it.", "The remaining notes are on the crystal's structure and ground state.", "r²SCAN can give a metal moments that are too large, or that the real one lacks, and can choose the wrong order."], "caution": "Some of these results are doubtful; see the notes after them.", "values": {"sites": {"Ti1": {"Vzz_1e21_V_per_m2": -0.75, "asymmetry": 0.3, "isotope": "49Ti", "quadrupole_coupling_size_MHz": 4.49, "highest_NQR_line_MHz": 0.954}, "Ti2": {"Vzz_1e21_V_per_m2": -0.59, "asymmetry": 0.98, "isotope": "49Ti", "quadrupole_coupling_size_MHz": 3.49, "highest_NQR_line_MHz": 0.672}, "Pd": {"Vzz_1e21_V_per_m2": -0.49, "asymmetry": 0.28, "isotope": "105Pd", "quadrupole_coupling_size_MHz": 7.87, "highest_NQR_line_MHz": 2.33}, "Pt": {"Vzz_1e21_V_per_m2": -6.09, "asymmetry": 0.05, "Vzz_axis": "along c"}}}, "structure": {"cell": {"a": 3.997, "b": 11.974, "c": 3.859}, "sites": [["Ti", "2a", 0, 0, 0], ["Ti", "4i", 0, 0.3323, 0], ["Pd", "2c", 0.5, 0, 0.5], ["Pt", "4j", 0, 0.1659, 0.5]], "relaxed_in": "r²SCAN", "starting_structure": "a calculated one from the Alexandria database"}, "ground_state": {"method": "r²SCAN", "program": "our DFT code", "energy_above_hull_meV_per_atom": 22, "magnetic_order": "antiferromagnetic"}, "notes_on_the_results": {"notes": ["By Löwdin's projections in our DFT code, Pt's d orbitals hold 8.92 electrons, and dxy + dx²−y² − (dxz + dyz)/2 − dz² is +0.02, with z along the axis of Vzz. These counts move charge from anions to cations, so they compare only between sites with like neighbours, and to about 0.03 electron. A positive imbalance makes Vzz more positive, but uneven p orbitals, which aren't counted, often outweigh it.", "The gradient at Pd and Pt is what is left of large parts that cancel. In our repeats of gradients over 0.3 × 10²¹ V/m² that passed our other checks, our DFT code's and VASP's sizes differed by over a quarter at 3 of 36 sites of Pd.", "At Ti1, Ti2 and Pd, a coarser mesh of k-points may change the gradient by up to a quarter, or by 0.04 × 10²¹ V/m² where it is small.", "Where the asymmetry is near 1, Vzz's sign and axis say little."]}, "run_times": {"this_property": ["Our DFT code, r²SCAN single point with electric field gradients (12 atoms, 1,120 k-points, spin-polarised): 77 s on 16 vCPUs (Intel Xeon).", "Our DFT code, r²SCAN single point with electric field gradients on a coarser k-mesh as a check (12 atoms, 540 k-points, spin-polarised): 4.0 min on 4 vCPUs (Intel Xeon).", "Our DFT code, r²SCAN single point (12 atoms, 540 k-points, spin-polarised): 54 s on 16 vCPUs (Intel Xeon).", "Together these used 51 vCPU-minutes."]}}